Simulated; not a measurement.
{"formula": "Lu2Ti4O11", "space_group": "C2/c", "property": "relaxed structure and formation energy", "method": {"name": "r²SCAN", "program": "dft", "known_error": "On oxides and halides in our tests, it missed measured formation enthalpies by 0.07 eV per atom and volumes by 1% on average. Its competing phases and elements may have used any of our builds. Put on one zero, their energies agreed within 0.13 meV per atom in nine of ten, but about one magnetic run in fifty ended in another state."}, "notes": ["A learned potential took the relaxation's first steps, and DFT finished it. No distortion of lower symmetry was looked for, except any that an order of spins or orbitals brings, so the crystal may be unstable against one.", "The hull is built from a list of measured and predicted phases of these elements, in the same method. Most of those were relaxed by a learned potential and then loosely by DFT, which in a few left the potential's cell as it was.", "In our tests the cohesive energies of 22 transition metals missed by 0.4 eV per atom on average, and a compound carries its elements' errors in proportion.", "A label such as Ti1 counts that element's sites, in the structure's order.", "The formation energy is relative to hcp Lu (ferromagnetic in r²SCAN, unlike the real metal; the moments lower that metal by about 25 meV per Lu atom), ω-Ti (lower in r²SCAN than its usual form) and O₂ molecules.", "Our list of phases has no other structure of this formula, so none was compared.", "In a wide-gap oxide of Ti, V, Nb, Ta, Mo or W, the gap in r²SCAN is typically 0 to 15% below the measured edge of absorption, by our tests."], "structure": {"cell": {"a": 13.235, "b": 4.991, "c": 12.79, "beta": 111.08}, "sites": [["Lu", "8f", 0.1883, -0.0021, 0.1156], ["Ti", "8f", 0.0319, 0.4815, 0.4031], ["Ti", "8f", 0.1118, 0.0161, 0.8236], ["O", "4e", 0, 0.6819, 0.25], ["O", "8f", 0.0427, 0.1607, 0.1681], ["O", "8f", 0.0763, 0.3504, 0.5551], ["O", "8f", 0.1275, 0.2024, 0.9545], ["O", "8f", 0.1641, 0.3103, 0.39], ["O", "8f", 0.2202, 0.1539, 0.7885]], "relaxed_in": "r²SCAN", "before_relaxation": {"source": "a guess, made by putting other elements into another crystal's structure, and relaxing or resizing it with learned potentials", "space_group": "C2/c", "cell": {"a": 13.229, "b": 4.983, "c": 12.816, "beta": 111.13}, "sites": [["Lu", "8f", 0.1871, 0.0008, 0.1165], ["Ti", "8f", 0.0332, 0.4842, 0.4039], ["Ti", "8f", 0.1114, 0.0122, 0.8238], ["O", "4e", 0, 0.6864, 0.25], ["O", "8f", 0.0422, 0.1632, 0.1686], ["O", "8f", 0.0759, 0.3491, 0.5547], ["O", "8f", 0.1279, 0.1994, 0.9546], ["O", "8f", 0.1645, 0.3155, 0.3895], ["O", "8f", 0.2207, 0.1479, 0.7895]]}}, "values": {"formation_energy_eV_per_atom": -3.509, "energy_above_hull_meV_per_atom": 5, "cohesive_energy_eV_per_atom": 6.96, "band_gap_eV": 3.54, "gap_is_direct": false, "least_direct_gap_eV": 3.56, "density_g_per_cm3": 6.04, "volume_Å3_per_atom": 11.59, "magnetic_order": "none", "dimensions_of_bonding": 3, "is_polar": false, "nearest_neighbours_Å": {"Ti–O": 1.79, "Lu–O": 2.18}, "neighbours": {"Lu": "6 O at 2.18 to 2.40 Å [LuO₆ octahedron, uneven bonds, angles 74 to 102°; 2 more O at 3.18 to 3.25 Å]", "Ti1 and Ti2": "6 O at 1.79 to 2.26 Å [TiO₆ octahedron, uneven bonds, angles 78 to 105°]", "O1": "4 Ti (2 at 2.08 and 2 at 2.10 Å)", "O2": "3 Ti (1 at 1.93, 1 at 2.06 and 1 at 2.26 Å) and 1 Lu at 2.40 Å", "O3, O4 and O5": "2 Ti at 1.85 to 2.01 Å and 1 Lu at 2.18 to 2.23 Å", "O6": "1 Ti at 1.79 Å and 2 Lu at 2.22 and 2.23 Å"}, "shortest_distances_of_other_pairs_Å": {"Ti–Ti": 2.88, "Lu–Ti": 3.17}, "lowest_mixture_of_other_formulas": [{"formula": "Lu2Ti2O7", "space_group": "P2_1", "share_of_atoms": 0.647, "formation_energy_eV_per_atom": -3.617, "structure_is_by_analogy": true}, {"formula": "TiO2", "space_group": "I4_1/amd", "share_of_atoms": 0.353, "formation_energy_eV_per_atom": -3.326, "structure_is_from": "the Materials Project"}], "energy_above_that_mixture_meV_per_atom": 5}, "notes_on_the_results": {"notes": ["Through its 6 O, Lu shares an edge with 1 Ti, and corners with 2 Lu (Lu–O–Lu 133°) and 9 Ti. Through its 6 O, Ti1 shares edges with 3 Ti, and corners with 5 Lu and 3 Ti (Ti–O–Ti 123 to 142°). Through its 6 O, Ti2 shares a face with 1 Ti, edges with 1 Lu and 2 Ti, and corners with 4 Lu and 2 Ti (Ti–O–Ti 130 to 142°).", "The TiO₂ in the mixture lies 14 meV per atom below its usual form, which is in space group P4_2/mnm (COD 9001681).", "The relaxed crystal is itself among the listed phases, one built by analogy with a form of Nd₂Ti₄O₁₁.", "No moments survive from a start with parallel spins.", "The band gap is indirect, from a point near k = (0.58, 0.25, −0.65) to the zone-boundary point k = (1, 0, 0). The least direct gap lies at the zone-boundary point k = (1, 0, 0). Here k is in the reciprocal axes of the conventional cell."]}, "run_times": {"relaxation_and_ground_state": ["The learned potential PET-MAD, first guess at the structure, which DFT may not use (34 atoms): 15 s on 4 vCPUs (AMD EPYC).", "r²SCAN single point, 2 runs (34 atoms): 14 s (30 k-points, spin-polarised) and 17 s (120 k-points) on 16 vCPUs (AMD EPYC).", "r²SCAN relaxation (34 atoms, 30 k-points, 6 steps): 15 s on 16 vCPUs (AMD EPYC).", "r²SCAN single point with band energies, 2 runs (34 atoms, 30 k-points): 12 s (bands at 28 k-points) and 22 s (bands at 74 k-points) on 16 vCPUs (AMD EPYC).", "Together these used 22 vCPU-minutes."]}}